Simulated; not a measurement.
{"formula": "VAl3", "space_group": "I4/mmm", "property": "core-level binding energy in X-ray photoemission", "of": {"line": "Al 2p3/2"}, "method": {"name": "HSE06 without the valence electrons' spin–orbit coupling, with a core electron lifted to the Fermi level on one atom in a supercell of 36 atoms, and the valence electrons relaxed (ΔSCF)", "program": "dft", "known_error": "In our tests without moments, this calculation in HSE06 missed 25 measured lines of B to Ti by 0.45 eV on average, mostly on the low side."}, "notes": ["The sites of Al are numbered as the structure lists them, and a value without a site is the mean over its atoms.", "The energies are the calculation's own, with no measured line to set their scale. In the supercell, the DFT code's search for a lower state of the electrons was off. Satellites, vibrations and surfaces are left out."], "caution": "The crystal's structure or ground state is in some doubt; see the notes after the results.", "structure": {"cell": {"a": 3.744, "c": 8.24}, "sites": [["V", "2a", 0, 0, 0], ["Al", "2b", 0, 0, 0.5], ["Al", "4d", 0, 0.5, 0.25]], "relaxed_in": "r²SCAN", "starting_structure": "a calculated one from the Materials Project"}, "values": {"binding_energy_from_the_fermi_level_eV": 72.51, "binding_energy_from_the_fermi_level_by_site_eV": {"Al1": 72.68, "Al2": 72.43}, "counted_from": "the Fermi level"}, "ground_state": {"method": "r²SCAN", "program": "dft", "energy_above_hull_meV_per_atom": 0, "magnetic_order": "none"}, "notes_on_the_results": {"notes": ["The same calculation in plain r²SCAN gives a mean of 74.04 eV. Part of that difference is the core's own, and alike in all of the element's crystals.", "The remaining notes are on the crystal's structure and ground state.", "The ground state's bands, in r²SCAN, touch or overlap only slightly, and that functional can close a real gap."]}, "run_times": {"this_property": ["HSE06 single point (4 atoms, 432 k-points): 23 s on 16 vCPUs (AMD EPYC).", "HSE06 ΔSCF core-level binding energy from a ground state and a spin-polarised core-hole run, 2 runs (36 atoms, 45 k-points): 9.0 to 11 min each on 16 vCPUs (AMD EPYC).", "r²SCAN single point (4 atoms, 405 k-points): 7 s on 4 vCPUs (AMD EPYC).", "r²SCAN ΔSCF core-level binding energy from a ground state and a spin-polarised core-hole run, 2 runs (36 atoms, 45 k-points): 28 to 44 s each on 16 vCPUs (AMD EPYC).", "Together these used 5.7 vCPU-hours."]}}